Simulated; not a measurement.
{"formula": "KBaVS4", "space_group": "P2_1/m", "property": "spin–orbit splittings at the band edges", "method": {"name": "r²SCAN with spin–orbit coupling", "program": "dft", "known_error": "In our tests on 11 semiconductors with no atom heavier than tellurium, r²SCAN's split-off energies were typically 5% under the measured ones (in Carrier and Wei, arXiv:cond-mat/0403409), while its gaps are usually too narrow, and its spin splittings have had only one test against measurement (Sakano et al., arXiv:1205.3005)."}, "notes": ["The bands, and so the gap, were made self-consistent with spin–orbit coupling, with no atom moved.", "The crystal has an inversion, which with time reversal keeps every level twofold, so no band's spins are split.", "Coordinates of k are in the reciprocal axes of the conventional cell.", "The remaining notes are on the crystal's structure and ground state.", "The gap in r²SCAN+rVV10 is typically 20 to 30% too narrow, by our tests."], "structure": {"cell": {"a": 6.746, "b": 6.68, "c": 8.927, "beta": 108.29}, "sites": [["K", "2e", 0.1874, 0.25, 0.4183], ["Ba", "2e", 0.2777, 0.25, 0.9626], ["V", "2e", 0.6862, 0.25, 0.7828], ["S", "2e", 0.8447, 0.25, 0.036], ["S", "2e", 0.9011, 0.25, 0.6508], ["S", "4f", 0.5147, 0.0037, 0.2723]], "relaxed_in": "r²SCAN+rVV10", "starting_structure": "a calculated one from the Alexandria database"}, "values": {"r²SCAN_gap_without_the_coupling_eV": 1.76, "r²SCAN_gap_with_the_coupling_eV": 1.76, "valence_top_at": "near k = (0.37, 0, 0.17)", "conduction_bottom_at": "Γ", "valence_spin_splitting_meV": 0, "valence_spin_splitting_coefficient_α_eV_Å": 0, "conduction_spin_splitting_meV": 0, "conduction_spin_splitting_coefficient_α_eV_Å": 0}, "ground_state": {"method": "r²SCAN+rVV10", "program": "dft", "energy_above_hull_meV_per_atom": 0, "magnetic_order": "none"}, "notes_on_the_results": {"notes": ["Without the coupling, neither edge is a threefold level that lies clear of the other bands, so no split-off energy is given."]}, "run_times": {"this_property": ["r²SCAN single point, 2 runs (14 atoms): 12 s (24 k-points) and 22 s (96 k-points) on 4 vCPUs (AMD EPYC).", "r²SCAN single point with band energies (14 atoms, 24 k-points, bands at 85 k-points): 11 s on 16 vCPUs (AMD EPYC).", "r²SCAN single point with band energies, 2 runs (14 atoms, 24 k-points): 15 s (bands at 20 k-points) and 20 s (bands at 34 k-points) on 4 vCPUs (AMD EPYC).", "r²SCAN+SOC single point with band energies (14 atoms, 24 k-points, with a search for the band edges over many further k-points): 17 s on 16 vCPUs (AMD EPYC).", "Together these used 12 vCPU-minutes."]}}